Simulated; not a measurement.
{"formula": "Y8CAs3Te3", "space_group": "R-3m", "property": "optical response and colour of a metal", "method": {"name": "r²SCAN+rVV10", "program": "dft", "known_error": "In our tests on 21 metals, its reflectance near 633 nm missed the measured one by 4 percentage points in the median, but by 19 to 28 in copper, TiN and AuAl₂, and in an earlier test by 38 in VN."}, "notes": ["The spectrum is that of independent particles, without local fields or spin–orbit coupling. The free electrons' damping isn't calculated, but taken as 0.1 eV. The transitions between bands are smeared by 0.1 eV, and their lifetimes, which would smooth peaks and dips, are left out.", "A reflectance is a flat surface's at normal incidence, and the colour is that of its mirror reflection in daylight. They and ε are means over polarisations. The film is free-standing and has that mean ε, and the sunlight is AM1.5G. The sphere is far smaller than the wavelength, and a value for a range is a mean over photon energy. The dip is the lowest clear local minimum from 390 to 750 nm, and its place is only rough.", "The lowest plasmon is taken as the first energy at which ε₁ rises through zero with an ε₂ under 2, or under 5 if that zero is sharp. The strongest peak of energy loss can lie far higher. Over 8 eV ε₁ often grazes zero, so the plasmon can be many eV wide, and another zero could have counted. Its energy hasn't been tested against measurement."], "values": {"unscreened_plasma_energy_of_free_electrons_eV": 2.81, "least_unscreened_plasma_energy_over_polarisations_eV": 2.03, "polarisation_of_plasmon_and_onset": "across c", "lowest_plasmon_eV": 15.6, "interband_onset_eV": null, "reflectance_percent": {"450 nm": 31, "550 nm": 28, "633 nm": 22, "650 nm": 22}, "permittivity_at_633_nm": {"ε1": 5.5, "ε2": 4.4}, "dip_in_reflectance": {"wavelength_nm": 680, "reflectance_percent": 21}, "interband_ε2": {"0.5 eV": 16, "0.75 eV": 3.7, "1 eV": 5.1, "1.25 eV": 5.5, "1.5 eV": 5.6, "2 eV": 4.2, "3 eV": 5.8, "5 eV": 8.7}, "colour_CIELAB": {"L*": 59, "a*": -6, "b*": -5, "C*": 8}, "sunlight_absorbed_by_an_opaque_piece_percent": 65, "daylight_through_a_10_nm_film_percent": 56, "width_of_hyperbolic_range_eV": 0.0, "absorption_of_a_small_sphere_in_water_um2_per_um3": {"400 to 700 nm": 12, "700 to 1350 nm": 13}, "mean_interband_ε2_from_800_to_2500_nm": 5.9}, "structure": {"cell": {"a": 8.191, "c": 21.066}, "sites": [["Y", "6c", 0, 0, 0.2614], ["Y", "18h", 0.15, 0.85, 0.0668], ["C", "3a", 0, 0, 0], ["As", "9e", 0.5, 0, 0], ["Te", "9d", 0.5, 0, 0.5]], "relaxed_in": "r²SCAN+rVV10", "starting_structure": "a calculated one from the Alexandria database"}, "ground_state": {"method": "r²SCAN+rVV10", "program": "dft", "energy_above_hull_meV_per_atom": 88, "magnetic_order": "none"}, "notes_on_the_results": {"notes": ["The free electrons' plasma energy is 2.81 eV (3.1 across c and 2.0 along c). The plasmon is given for light polarised across c, where the crystal conducts best. That polarisation's ε₁ first rises through zero at 1.39 eV, but with an ε₂ of 5.8 that is too damped to count as a plasmon. The lowest zero that is sharp, or has little loss, is the plasmon at 15.60 eV. By axis, the lowest plasmons are: none under 8 eV (a zero at 1.39 eV is too damped) across c and 0.87 eV along c.", "Up to 8 eV, the mean ε₂ of the transitions between bands has local peaks of 5.8 at 1.2 eV, 7.7 at 2.6 eV and 9.2 at 3.8 eV. For light polarised across c, the ε₂ of the transitions between bands is already over 1 at 0.3 eV, the lowest energy that is looked at, so no onset is given. A clear window, in which it stays under 1 just above the plasmon, is looked for only where the plasmon lies under 5 eV.", "At 633 nm, by axis, ε is 4.6 + 2.9i across c and 7.1 + 7.5i along c. Depending on the polarisation, it reflects 18% across c and 31% along c, a contrast of 14 points by the unrounded values.", "Between 0.5 and 5 eV, a small sphere of it in water absorbs with its most prominent peak at 1.60 eV, where its cross-section for each volume is 14 μm² per μm³ and ε is 1.1 + 4.7i for the polarisation that absorbs most. By 5 eV that cross-section has risen further, to 39. The sphere's plasmon needs ε₁ near −3.5 and a small ε₂.", "From 0.87 eV to 1.39 eV, ε₁ is negative for one polarisation and positive for another, and that is the widest of several such stretches. But to count as hyperbolic it has to be larger in size than ε₂ in both, and no such range is 0.05 eV wide. Within that stretch it comes nearest at 0.94 eV, where ε is −5.2 + 6.2i across c and 2.6 + 3.2i along c."]}, "run_times": {"this_property": ["r²SCAN+rVV10 single point with independent-particle optics (15 atoms, 162 k-points, 81-point k-mesh for the optics, 246 bands, k·p interpolation between the k-points): 55 s on 16 vCPUs (Intel Xeon)."]}}